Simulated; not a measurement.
{"formula": "Ta2Fe3Co", "space_group": "P6_3/mmc", "property": "relaxed structure and formation energy", "method": {"name": "r²SCAN", "program": "dft", "known_error": "On magnetic metals in our tests, it missed measured formation enthalpies by 0.08 eV per atom and volumes by 2% on average. Its competing phases and elements may have used any of our builds. Put on one zero, their energies agreed within 0.13 meV per atom in nine of ten, but about one magnetic run in fifty ended in another state."}, "notes": ["A learned potential took the relaxation's first steps, and DFT finished it. No distortion of lower symmetry was looked for, except any that an order of spins or orbitals brings, so the crystal may be unstable against one.", "The values with spin–orbit coupling rest on a further run, with no atom moved and the spins started along c. All the others leave it out.", "The hull is built from a list of measured and predicted phases of these elements, in the same method. Most of those were relaxed by a learned potential and then loosely by DFT, which in a few left the potential's cell as it was.", "In our tests the cohesive energies of 22 transition metals missed by 0.4 eV per atom on average, and a compound carries its elements' errors in proportion.", "The states at the Fermi level are averaged over about 0.1 eV.", "The formation energy is relative to bcc Ta, ferromagnetic bcc Fe and ferromagnetic fcc Co (lower in r²SCAN than its usual form).", "r²SCAN puts the magnetic metals Cr, Fe and Co too low in energy beside many of their compounds, so one that has been made can seem unstable, most of all where that element is among its competing phases. In our tests, the formation energies of CoSb, Co₂P, Zr₂Co, HfCo₂, FeGe, FeSi and Cr₃Si lay about 0.1 to 0.2 eV per atom above measured ones, but those of Pt's alloys with Cr or Fe (CrPt₃, FePt, FePt₃ and Fe₃Pt) lay about as far below.", "r²SCAN can give a metal moments that are too large, or that the real one lacks, and can choose the wrong order."], "values": {"formation_energy_eV_per_atom": -0.093, "energy_above_hull_meV_per_atom": 44, "cohesive_energy_eV_per_atom": 5.87, "band_gap_eV": 0.0, "states_at_fermi_level_per_eV_per_atom": 1.0, "unenhanced_sommerfeld_coefficient_mJ_per_K2_per_mol_of_atoms": 2.36, "density_g_per_cm3": 12.2, "volume_Å3_per_atom": 13.34, "magnetic_order": "ferromagnetic", "kind_of_order_is_decided_in_this_method": true, "net_moment_μB_per_formula_unit": 8.2, "formation_energy_with_spin_orbit_eV_per_atom": -0.099, "band_gap_with_spin_orbit_eV": 0.0, "states_at_fermi_level_with_spin_orbit_per_eV_per_atom": 0.96, "dimensions_of_bonding": 3, "is_polar": false, "nearest_neighbours_Å": {"Fe–Fe": 2.39, "Fe–Co": 2.43, "Ta–Fe": 2.77}, "neighbours": {"Ta": "9 Fe (3 at 2.77 and 6 at 2.86 Å), 3 Co at 2.83 Å and 4 Ta (3 at 2.94 and 1 at 3.05 Å)", "Fe": "4 Fe (2 at 2.39 and 2 at 2.46 Å), 2 Co at 2.43 Å and 6 Ta (2 at 2.77 and 4 at 2.86 Å) [icosahedron]", "Co": "6 Fe at 2.43 Å and 6 Ta at 2.83 Å [icosahedron]"}, "shortest_distances_of_other_pairs_Å": {"Co–Co": 3.93}, "lowest_mixture_of_other_formulas": [{"formula": "Ta6Fe7", "space_group": "R-3m", "share_of_atoms": 0.599, "formation_energy_eV_per_atom": -0.094, "structure_is_from": "the Materials Project"}, {"formula": "Fe9Co7", "space_group": "Pm-3m", "share_of_atoms": 0.316, "formation_energy_eV_per_atom": -0.205, "structure_is_from": "the Materials Project"}, {"formula": "Ta2Co", "space_group": "I4/mcm", "share_of_atoms": 0.086, "formation_energy_eV_per_atom": -0.18, "structure_is_from": "the Materials Project"}], "energy_above_that_mixture_meV_per_atom": 44}, "structure": {"cell": {"a": 4.849, "c": 7.864}, "sites": [["Ta", "4f", "1/3", "2/3", 0.0561], ["Fe", "6h", 0.8309, 0.6618, 0.25], ["Co", "2a", 0, 0, 0]], "relaxed_in": "r²SCAN", "before_relaxation": {"source": "a calculated one from the Alexandria database", "space_group": "P6_3/mmc", "cell": {"a": 4.751, "c": 7.915}, "sites": [["Ta", "4f", "1/3", "2/3", 0.0666], ["Fe", "6h", 0.8312, 0.6624, 0.25], ["Co", "2a", 0, 0, 0]]}}, "notes_on_the_results": {"notes": ["Another structure of this formula, one from Alexandria in space group R-3m, lies 12 meV per atom above the crystal."]}, "run_times": {"relaxation_and_ground_state": ["The learned potential PET-OMat, first guess at the structure, which DFT may not use (12 atoms): 10 s on 4 vCPUs (Intel Xeon).", "r²SCAN single point, 6 runs: from 16 s (12 atoms, 75 k-points, spin-polarised) to 59 s (24 atoms, 45 k-points, spin-polarised) on 4 vCPUs (Intel Xeon), summing to 3.0 min.", "r²SCAN single point, 8 runs (spin-polarised): from 8 s to 67 s (both of those: 24 atoms, 160 k-points, light settings) on 16 vCPUs, summing to 4.1 min.", "r²SCAN relaxation, 6 runs (spin-polarised): from 10 s to 91 s (both of those: 12 atoms, 320 k-points, 8 steps) on 16 vCPUs, summing to 3.8 min.", "r²SCAN single point with band energies (12 atoms, 700 k-points, bands at 138 k-points, spin-polarised): 34 s on 16 vCPUs (Intel Xeon).", "r²SCAN single point with density of states (12 atoms, 144 k-points, 1,152-point k-mesh for the density of states, spin-polarised): 8 s on 16 vCPUs (AMD EPYC).", "r²SCAN+SOC single point with density of states (12 atoms, 144 k-points, 1,152-point k-mesh for the density of states): 37 s on 16 vCPUs (Intel Xeon).", "Together these used 2.7 vCPU-hours."]}}